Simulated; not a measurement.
{"step": "SiI3OCH(CH3)2* → CH3CH(CH3)O* + SiI3*", "face": "C49-TiSi₂(021)", "about": "Part of a network of reactions for the thermal atomic layer deposition of TiSi2 on itself. The slab was cut from the crystal at rev-vdW-DF2's lattice (a = 3.537, b = 13.585, c = 3.572 Å), and is 8.6 Å thick, with its lowest 56% of atoms held and Si outermost. In rev-vdW-DF2 it had the lowest surface energy, by only 0.1%, of 34 endings of 9 low-index faces that aren't polar, each in its smallest cell, at chemical potentials midway between those of the film's equilibria with its two neighbouring solids. In rev-vdW-DF2's tests of this slab with Cl, CO and an adatom, a finer k-mesh than the energies' moved an energy of adsorption by up to 0.010 eV (0.7%), a wider cell (where the site was the same) by 0.01 eV (0.8%), and more held layers by 0.04 eV (3.3%), where the percentages are of those energies' mean size. By rev-vdW-DF2's static energies this ending would take up more Si even at the film's Si-poor limit, so a lone fragment here binds to a face that would probably be partly covered. The solid TiSi2 of a cycle's reactions is the usual form, against which this one's static energy is -0.015 eV an atom in rev-vdW-DF2. The film is taken to be this form of the crystal, though it may grow in another, or be amorphous.", "method": "Plane-wave PAW DFT in our DFT code. rev-vdW-DF2 made the structures and vibrations, from starts that learned potentials proposed, and r²SCAN+rVV10, optB88-vdW and RPBE are single points on those structures. optB88-vdW is close kin to rev-vdW-DF2, so their agreement shows little, and RPBE has no dispersion, so it binds large fragments too weakly. A star marks what is adsorbed. Each fragment is alone in its cell on a clean face, where a film that grows is crowded and rough. Energies are electronic, with no zero-point energy unless they say so. The slab is Ti30Si60, with its lowest 50 atoms held, in a cell of 1.36 nm² by 27.5 Å, with a dipole correction. Its k-mesh is 2×2 shifted for structures and 3×3 for energies, which are extrapolated from a Gaussian smearing of 0.2 eV. Each energy had a search for lower electronic states. rev-vdW-DF2's also tested for a magnet, and the other methods have spin only where it found one. Wavenumbers are with the slab held still, so by the reduced mass the stretch of a bond to one of its atoms is too low, by up to about half where that atom is much the lighter. Reactants and products are each at their lowest found, and apart, from runs that aren't among those timed here. For a metal complex that any cycle doses, a whole silane, H2, O2, O3 and N2O, that is only among the forms in which it lands from the gas. Free molecules and solids were relaxed in rev-vdW-DF2 too, in cells and meshes of their own, and each method has one cutoff for them and the slab. Atoms count as bonded within 1.22 times the sum of their covalent radii plus 0.1 Å, and hollows of different stacking aren't told apart.", "search": "The learned potential PET-MAD began 36 scans and 80 guesses with the bonds half made, and refined the lowest. Another learned potential climbed from 32 copies of the lowest tops. DFT tried 2 of the lowest paths, and a lower one may exist. Moves between sites and conformers are taken to be faster than the step. One calculator jumped between all these structures, which is the likely cause of any warning on its trajectory's energy.", "known_errors": ["Against 15 barriers of small molecules on Ru, Rh, Ir and NiAl, derived from measurements (three are those of functionals that match molecular beams, one of them RPBE), the mean absolute error was 0.41 eV (46% of the mean size) in rev-vdW-DF2, 0.50 (55%) in r²SCAN+rVV10, 0.35 (39%) in optB88-vdW and 0.16 (18%) in RPBE. On average rev-vdW-DF2 put the 7 from the gas 0.56 eV (77%) too low, the 5 splittings on the surface 0.29 eV (31%) too low and the 3 recombinations 0.28 eV (22%) too high. In rev-vdW-DF2, 29 differences between them of over 0.2 eV (0.87 on average) were 58% off, and 86% had the right sign. So rev-vdW-DF2 missed our pass mark (0.2 eV and 25%, with differences under 50% off and 85% right in sign). RPBE met it. Trends between faces are barely tested. No measured case had a halogen, a precursor or a large ligand, or was on Mo or a silicide.", "A random 162 steps were searched again on PET-MAD alone, about three times as hard and from another seed. In rev-vdW-DF2 its top was over 0.1 eV lower (about 14% of a typical barrier) in 24, and that much higher in 11. Only 10 of the lower ones were converged saddles that lead to the products, and those were at most 0.5 eV lower.", "As a test of the program alone, VASP made r²SCAN+rVV10 single points on the same structures for 1099 steps of smaller fragments without spin. Its barriers differed from our DFT code's by a mean 0.004 eV (0.6% of their mean size), and by at most 0.03."], "outcome": "On the lowest proposed path DFT couldn't converge this step's saddle, so the barrier is only an estimate, which may be too high or too low. The top is no stationary point: DFT relaxed it with its reacting coordinates held where PET-MAD's path was highest, and with springs on any other bond within the adsorbate that was about to part. Its distances from the slab were held too, as a first relaxation slid away from that point or was otherwise unsound. ", "in_rev-vdW-DF2": {"apart": {"SiI3OCH(CH3)2*": "I to 1 Si and 1 Ti", "CH3CH(CH3)O*": "O to 1 Si and 1 Ti", "SiI3*": "I to 1 Si and 1 Ti; Si to 1 Si and 1 Ti; I to 1 Si and 2 Ti"}, "at_the_top": {"bonds_to_the_slab_Å": {"O11–Si(s)": [1.89], "I13–Si(s)": [2.58], "I13–Ti(s)": [2.86]}, "own_bonds_Å": {"C1–C5": 1.51, "C5–C7": 1.51, "C5–O11": 1.51, "O11–Si12": 1.85, "Si12–I13": 3.0, "Si12–I14": 2.6, "Si12–I15": 2.53}, "bader_charge_e": -0.88, "bader_charges_e": {"C1": 0.01, "C5": 0.35, "C7": 0.01, "O11": -1.39, "Si12": 1.17, "I13": -0.32, "I14": -0.39, "I15": -0.43}, "work_function_eV": {"clean": 4.95, "with_it": 4.99}, "d_band_centre_of_the_bonded_atoms_when_clean_eV": 1.01, "largest_move_of_a_slab_atom_Å": 0.36, "wavenumbers_cm-1": "15i 15 22 35 41 60 67 72 80 115 119 135 143 161 210 231 270 297 314 359 403 418 534 685 866 899 915 1070 1134 1160 1299 1317 1353 1370 1415 1425 1432 1447 2835 2939 2944 3003 3008 3024 3044"}}, "notes": ["SiI3OCH(CH3)2* is taken as it lands from the gas, with no full bond from its Si to the slab. A form with one may be much lower, and may be the one in which it lands on another face.", "Past the top further bonds part, to give CH3CH(CH3)O* + SiI2* + I*, so the path doesn't end at the equation's products, and any backward rate follows only from detailed balance.", "In RPBE the reactant lies above the free molecule at this structure, so that method's rates here mean little."], "notes_on_the_results": {"doubts": ["SiI3* moves an atom of the slab by 1.19 Å, so it doesn't simply lie on the face as that was cut."]}, "run_times": ["a search for a fragment's poses with the learned potential PET-MAD (105 atoms): 702 s on 16 vCPUs (AMD EPYC).", "a search for a step's saddles with the learned potential PET-MAD (105 atoms): 4,471 s on 16 vCPUs (AMD EPYC).", "rev-vdW-DF2 search for a saddle and its ends in our DFT code, with the learned potential PET-MAD choosing the steps (105 atoms): 6,710 s on 16 vCPUs (AMD EPYC).", "rev-vdW-DF2 relaxation of a slab in our DFT code (90 atoms): 52 s on 16 vCPUs (Intel Xeon).", "rev-vdW-DF2 single point on a slab in our DFT code, with a search for lower electronic states, 3 runs (90 to 105 atoms): 22 to 527 s each on 16 vCPUs (AMD EPYC).", "r²SCAN+rVV10 single point on a slab in our DFT code, with a search for lower electronic states, 2 runs (90 to 105 atoms): 124 to 368 s each on 16 vCPUs (AMD EPYC, Intel Xeon).", "optB88-vdW single point on a slab in our DFT code, with a search for lower electronic states, 2 runs (90 to 105 atoms): 65 to 68 s each on 16 vCPUs (AMD EPYC, Intel Xeon).", "RPBE single point on a slab in our DFT code, with a search for lower electronic states, 2 runs (90 to 105 atoms): 38 to 54 s each on 16 vCPUs (AMD EPYC).", "searches for saddles and their ends with a learned potential, and not DFT (105 atoms): 37 s on one shared H100.", "rev-vdW-DF2 relaxation of a held top in our DFT code, with the learned potential PET-MAD choosing the steps (105 atoms): 239 s on 16 vCPUs (Intel Xeon).", "rev-vdW-DF2 force constants of an adsorbate by finite differences in our DFT code, 3 runs (105 atoms): 593 to 621 s each on 16 vCPUs (AMD EPYC, Intel Xeon)."]}